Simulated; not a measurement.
{"step": "SiI* → I* + Si*", "face": "Mo₅Si₃(110)", "about": "Part of a network of reactions for the thermal atomic layer deposition of Mo5Si3 on itself. The slab was cut from the crystal at rev-vdW-DF2's lattice (a = 9.661, c = 4.905 Å), and is 6.8 Å thick, with its lowest 39% of atoms held and Si outermost. In rev-vdW-DF2 it had the lowest surface energy of 18 endings of 3 low-index faces that aren't polar, each in its smallest cell, at chemical potentials midway between those of the film's equilibria with its two neighbouring solids. In rev-vdW-DF2's tests of this slab with Cl, CO and an adatom, a finer k-mesh than the energies' moved an energy of adsorption by up to 0.01 eV (0.7%), a wider cell (where the site was the same) by 0.010 eV (0.5%), and more held layers by 0.11 eV (5.8%), where the percentages are of those energies' mean size.", "method": "Plane-wave PAW DFT in our DFT code. rev-vdW-DF2 made the structures and vibrations, from starts that learned potentials proposed, and r²SCAN+rVV10, optB88-vdW and RPBE are single points on those structures. optB88-vdW is close kin to rev-vdW-DF2, so their agreement shows little, and RPBE has no dispersion, so it binds large fragments too weakly. A star marks what is adsorbed. Each fragment is alone in its cell on a clean face, where a film that grows is crowded and rough. Energies are electronic, with no zero-point energy unless they say so. The slab is Mo30Si24, with its lowest 21 atoms held, in a cell of 1.01 nm² by 22.5 Å, with a dipole correction. Its k-mesh is 2×2 shifted for structures and 3×3 for energies, which are extrapolated from a Gaussian smearing of 0.2 eV. Each energy had a search for lower electronic states. rev-vdW-DF2's also tested for a magnet, and the other methods have spin only where it found one. Wavenumbers are with the slab held still, so by the reduced mass the stretch of a bond to one of its atoms is too low, by up to about half where that atom is much the lighter. Reactants and products are each at their lowest found, and apart, from runs that aren't among those timed here. Atoms count as bonded within 1.22 times the sum of their covalent radii plus 0.1 Å, and hollows of different stacking aren't told apart.", "search": "The learned potential PET-MAD began 18 scans and 40 guesses with the bonds half made, and refined the lowest, which it also tried at 24 other places. DFT tried 2 of the lowest paths, and a lower one may exist. Moves between sites and conformers are taken to be faster than the step. One calculator jumped between all these structures, which is the likely cause of any warning on its trajectory's energy. Another learned potential's lower saddle isn't used, as it's only a move of the products.", "known_errors": ["Against 15 barriers of small molecules on Ru, Rh, Ir and NiAl, derived from measurements (three are those of functionals that match molecular beams, one of them RPBE), the mean absolute error was 0.41 eV (46% of the mean size) in rev-vdW-DF2, 0.50 (55%) in r²SCAN+rVV10, 0.35 (39%) in optB88-vdW and 0.16 (18%) in RPBE. On average rev-vdW-DF2 put the 7 from the gas 0.56 eV (77%) too low, the 5 splittings on the surface 0.29 eV (31%) too low and the 3 recombinations 0.28 eV (22%) too high. In rev-vdW-DF2, 29 differences between them of over 0.2 eV (0.87 on average) were 58% off, and 86% had the right sign. So rev-vdW-DF2 missed our pass mark (0.2 eV and 25%, with differences under 50% off and 85% right in sign). RPBE met it. Trends between faces are barely tested. No measured case had a halogen, a precursor or a large ligand, or was on Mo or a silicide.", "A random 162 steps were searched again on PET-MAD alone, about three times as hard and from another seed. In rev-vdW-DF2 its top was over 0.1 eV lower (about 14% of a typical barrier) in 24, and that much higher in 11. Only 10 of the lower ones were converged saddles that lead to the products, and those were at most 0.5 eV lower.", "As a test of the program alone, VASP made r²SCAN+rVV10 single points on the same structures for 1099 steps of smaller fragments without spin. Its barriers differed from our DFT code's by a mean 0.004 eV (0.6% of their mean size), and by at most 0.03."], "outcome": "The top is a saddle that was converged on DFT's forces, with a negative curvature along its mode. DFT relaxations from its two sides gave the structures before and after it. Those could stop at 0.05 eV/Å, so either may be a shelf and no true minimum.", "top_above_the_reactants_eV": {"rev-vdW-DF2": 0.46, "r²SCAN+rVV10": 0.61, "optB88-vdW": 0.43, "RPBE": 0.66, "range": "0.23 eV, 43% of their mean size (0.18 eV without RPBE)"}, "reaction_energy_eV": {"rev-vdW-DF2": -0.4, "r²SCAN+rVV10": -0.39, "optB88-vdW": -0.33, "RPBE": -0.23, "range": "0.17 eV, 50% of their mean size (0.07 eV without RPBE)", "signs": "agree"}, "rates": {"about": "By transition-state theory, at kT/h over the highest in free energy of the top and the two sides, with no tunnelling, diffusion or count of equivalent paths. Where two fragments meet, a constant is per site, and is to be multiplied by both coverages. The adsorbate's atoms vibrate harmonically on a rigid slab, with imaginary modes and those under 50 cm⁻¹ raised to that, which understates the entropy of what is loosely bound.", "°C": [200, 300, 400], "forward": {"rev-vdW-DF2_zero_point_change_to_the_top_eV": -0.02, "rev-vdW-DF2_prefactor_over_the_top_at_300_°C_per_s": "2.9e+12", "log10_rate_constant_per_s": {"rev-vdW-DF2": [7.7, 8.6, 9.2], "r²SCAN+rVV10": [6.1, 7.3, 8.1], "optB88-vdW": [8.1, 8.9, 9.4], "RPBE": [5.6, 6.8, 7.7], "range": [2.5, 2.1, 1.7], "range_without_RPBE": [2.0, 1.6, 1.3]}}, "backward": {"rev-vdW-DF2_zero_point_change_to_the_top_eV": -0.01, "rev-vdW-DF2_prefactor_over_the_top_at_300_°C_per_s": "3.5e+12", "log10_rate_constant_per_s": {"rev-vdW-DF2": [3.4, 5.0, 6.2], "r²SCAN+rVV10": [1.9, 3.8, 5.1], "optB88-vdW": [4.6, 6.0, 7.0], "RPBE": [3.1, 4.8, 5.9], "range": [2.7, 2.2, 1.9], "range_without_RPBE": [2.7, 2.2, 1.9]}}}, "in_rev-vdW-DF2": {"apart": {"SiI*": "Si to 2 Mo and 1 Si", "I*": "I to 2 Mo", "Si*": "Si to 3 Mo and 3 Si"}, "along_the_path": {"before": {"eV_against_the_top_on_the_structures_mesh": -0.4, "parting_Si1–I2_Å": 2.89, "bonded": "Si to 1 Mo and 2 Si; I to 2 Mo"}, "top": {"eV_against_the_top_on_the_structures_mesh": 0.0, "parting_Si1–I2_Å": 4.07, "bonded": "Si to 2 Si; I to 2 Mo"}, "after": {"eV_against_the_top_on_the_structures_mesh": -0.91, "parting_Si1–I2_Å": 5.4, "bonded": "Si to 3 Mo and 3 Si; I to 2 Mo"}}, "at_the_top": {"bonds_to_the_slab_Å": {"Si1–Si(s)": [2.34, 2.34], "I2–Mo(s)": [2.82, 2.84]}, "bader_charge_e": -0.07, "bader_charges_e": {"Si1": 0.29, "I2": -0.35}, "work_function_eV": {"clean": 4.92, "with_it": 4.79}, "d_band_centre_of_the_bonded_atoms_when_clean_eV": -0.32, "largest_move_of_a_slab_atom_Å": 0.12, "wavenumbers_cm-1": "86i 36 79 123 200 329", "structure_Å": "Si1 0.00 0.00 1.93; I2 -2.76 -2.97 1.56; Si(s) -1.36 0.40 0.07; Si(s) 0.50 -1.32 0.07; Mo(s) -1.86 -2.00 -0.95; Mo(s) -3.70 -3.99 -0.90"}}, "run_times": ["a search for a fragment's poses with the learned potential PET-MAD (56 atoms): 132 s on 16 vCPUs (AMD EPYC).", "a search for a step's saddles with the learned potential PET-MAD (56 atoms): 641 s on 16 vCPUs (AMD EPYC).", "rev-vdW-DF2 search for a saddle and its ends in our DFT code, with the learned potential PET-MAD choosing the steps (56 atoms): 207 s on 16 vCPUs (AMD EPYC).", "rev-vdW-DF2 relaxation of a slab in our DFT code (54 atoms): 20 s on 16 vCPUs (AMD EPYC).", "rev-vdW-DF2 single point on a slab in our DFT code, with a search for lower electronic states, 3 runs (54 to 56 atoms): 14 to 375 s each on 16 vCPUs (AMD EPYC, Intel Xeon, Intel Xeon Platinum 8375C).", "r²SCAN+rVV10 single point on a slab in our DFT code, with a search for lower electronic states, 2 runs (54 to 56 atoms): 105 to 182 s each on 16 vCPUs (Intel Xeon, Intel Xeon Platinum 8375C).", "optB88-vdW single point on a slab in our DFT code, with a search for lower electronic states, 2 runs (54 to 56 atoms): 19 to 43 s each on 16 vCPUs (AMD EPYC, Intel Xeon 6975P-C).", "RPBE single point on a slab in our DFT code, with a search for lower electronic states, 2 runs (54 to 56 atoms): 16 to 31 s each on 16 vCPUs (AMD EPYC, Intel Xeon 6975P-C).", "rev-vdW-DF2 force constants of an adsorbate by finite differences in our DFT code (56 atoms): 169 s on 16 vCPUs (Intel Xeon 6975P-C)."]}